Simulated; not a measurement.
{"formula": "MgGa2GeN4", "space_group": "I-42m", "property": "doping limits", "method": {"name": "r²SCAN supercells of the charged native defects, at one k-point, corrected for their size, and set against HSE06's band edges", "program": "VASP 6.6.1, with our DFT code for the band edges and the permittivity, and pydefect 0.10.1 for the correction", "known_error": "Where two crystals' limits differed by 0.75 eV or more, the one with the lower value had reached the higher measured carrier density in 26 of 26 p-type pairs, mostly against three oxides, and 36 of 47 n-type ones, and in wide gaps the limits can be too hopeful by 0.7 eV or more."}, "notes": ["The limits are from vacancies of Mg, Ga, Ge and N; interstitial Mg, Ga, Ge and N; the antisites N on Mg, N on Ga, N on Ge, Mg on N, Ga on N, Ga on Mg, Ge on N, Ge on Mg, Ge on Ga, Mg on Ga, Mg on Ge and Ga on Ge. Net charges are in brackets, with any spin. With its electrons paired, each is taken at its usual charges, or, if it has none, at growing charges of both signs, up to one that is too great for it, and beyond 4 only as far as its ions' full charges lead. Unpaired electrons are tried where one of those states has a level for them. A listed state needn't be the defect's stable one anywhere in the gap, and at a high charge may include carriers that the host traps beside it. The supercell has 80 atoms, and its images lie 9.9 Å apart. There, at one mean-value k-point, away from Γ, VASP relaxed 152 defect structures with PBEsol, and then, with r²SCAN, each defect's best at each charge that it held. A relaxation stops, often at its first step in the second functional, once it is predicted to gain under 4 meV more in the first or 8 meV in the second, and that gain is counted. One that runs out of steps may have up to 50 meV left. The size correction (after Kumagai and Oba) uses a static permittivity of 9.1 to 9.7 by axis.", "A limit is the Fermi level at which the first of these native defects costs nothing, and says nothing of whether a dopant dissolves or is shallow.", "The remaining notes are on the crystal's structure and ground state.", "The gap in r²SCAN is typically 20 to 30% too narrow, by our tests."], "caution": "Some of these results are doubtful; see the notes after them.", "structure": {"cell": {"a": 4.574, "c": 8.815}, "sites": [["Mg", "2a", 0, 0, 0], ["Ga", "4d", 0, 0.5, 0.25], ["Ge", "2b", 0, 0, 0.5], ["N", "8i", 0.2319, 0.2319, 0.3742]], "relaxed_in": "r²SCAN", "starting_structure": "a calculated one from the Alexandria database"}, "values": {"host_band_gap_eV": 3.43, "p_type_limit_above_valence_band_eV": 1.72, "n_type_limit_below_conduction_band_eV": 0.77, "growth_for_these_limits": "the best for each doping"}, "ground_state": {"method": "r²SCAN", "program": "our DFT code", "energy_above_hull_meV_per_atom": 24, "magnetic_order": "none"}, "notes_on_the_results": {"notes": ["Aligned by the mean electrostatic potential, HSE06's valence-band top lies 0.57 eV below r²SCAN's, and its conduction-band bottom 0.24 eV above r²SCAN's, whose gap is 2.62 eV with the supercell's settings. The chemical potentials are bounded by the crystal's competing phases, calculated in our DFT code with r²SCAN at 0 K, and by N₂ at 1000 K and 1 bar, with free energies from CODATA and the NIST-JANAF tables. Any lower form of its own formula is ignored. These energies put the crystal 24 meV per atom above its competing phases of other formulas, which is within the functional's error, so it is taken as level with them, which narrows the chemical potentials' range or fixes them.", "p-type limit: 1.72 eV, counted from the valence-band top into the gap. With the Fermi level there, Ga on Mg (+) costs nothing. This is with chemical potentials, counted from the elements at 0 K, of −0.85 eV for Mg, −0.28 eV for Ga, −0.03 eV for Ge and −1.03 eV for N, in equilibrium with N₂ gas at 1000 K and 1 bar, solid GaN from the Materials Project, solid MgGeN₂ from the Materials Project and solid Mg₃N₂ from the Materials Project.", "In that growth, with the Fermi level at the valence-band top, the formation energies, in the order in which the donors would pin it, are −1.72 eV for Ga on Mg (+), −1.50 eV for Ge on Ga (+), −2.35 eV for Ge on Mg (2+), −0.84 eV for the N vacancy (3+), −0.54 eV for interstitial Mg (2+), −0.54 eV for the N vacancy (2+, spin 1/2), −0.07 eV for the N vacancy (+), −0.02 eV for Mg on N (3+), 0.04 eV for interstitial Ga (3+), 0.21 eV for Mg on N (4+, spin 1/2), 0.42 eV for Ga on N (4+), 0.82 eV for Mg on N (5+), 1.01 eV for Ge on N (5+), 1.13 eV for interstitial Ge (4+), 1.64 eV for Ge on N (4+, spin 1/2), 1.31 eV for Ga on N (3+, spin 1/2), 1.47 eV for interstitial Ge (3+, spin 1/2), 2.22 eV for Ge on N (3+), 1.83 eV for Mg on N (2+, spin 1/2), 2.92 eV for interstitial N (3+), 2.55 eV for Ge on N (2+, spin 1/2), 2.58 eV for Ga on N (2+), 2.87 eV for interstitial N (2+, spin 1/2), 3.05 eV for interstitial Ga (2+, spin 1/2), 3.11 eV for interstitial Ge (2+), 6.16 eV for N on Mg (3+), 6.38 eV for N on Mg (2+, spin 1/2), 6.56 eV for N on Ga (2+), 3.35 eV for Ge on N (+), 3.46 eV for interstitial N (+, spin 1), 3.89 eV for Mg on N (+), 3.97 eV for Ga on N (+, spin 1/2), 5.66 eV for interstitial Ge (+, spin 1/2), 6.25 eV for N on Ge (+), 6.42 eV for interstitial Ga (+), 6.80 eV for N on Mg (+) and 8.30 eV for N on Ga (+, spin 1/2). Where a defect costs more at a greater charge, by these energies it never takes that charge with the Fermi level in the gap. Ga on Mg (+) has 4 N at 1.97 Å, where Mg had 4 N at 2.06 Å.", "n-type limit: 0.77 eV, counted from the conduction-band bottom into the gap. With the Fermi level there, Mg on Ga (−) costs nothing. This is with chemical potentials, counted from the elements at 0 K, of −0.88 eV for Mg, −0.28 eV for Ga, 0.00 eV for Ge and −1.03 eV for N, in equilibrium with elemental Ge, N₂ gas at 1000 K and 1 bar, solid GaN from the Materials Project and solid MgGeN₂ from the Materials Project.", "In that growth, with the Fermi level at the conduction-band bottom, the formation energies, in the order in which the acceptors would pin it, are −0.77 eV for Mg on Ga (−), −0.71 eV for Ga on Ge (−), −0.24 eV for Mg on Ge (2−), 3.46 eV for the Ga vacancy (3−), 2.48 eV for the Mg vacancy (2−), 4.50 eV for the N vacancy (3−), 6.26 eV for the Ge vacancy (4−), 1.62 eV for Mg on Ge (−, spin 1/2), 3.26 eV for the N vacancy (2−, spin 1/2), 5.93 eV for the Ge vacancy (3−, spin 1/2), 4.32 eV for the Ga vacancy (2−, spin 1/2), 7.33 eV for interstitial N (3−), 2.51 eV for the N vacancy (−), 10.44 eV for N on Ga (4−), 8.56 eV for N on Ga (3−, spin 1/2), 5.88 eV for Ga on N (2−), 9.10 eV for N on Mg (3−), 9.49 eV for N on Ge (3−), 6.71 eV for interstitial N (2−, spin 1/2), 3.86 eV for Ge on N (−), 8.12 eV for N on Ga (2−), 8.18 eV for N on Mg (2−, spin 1/2), 4.09 eV for the Mg vacancy (−, spin 1/2), 8.27 eV for N on Ge (2−, spin 1/2), 4.74 eV for interstitial N (−), 5.36 eV for Ga on N (−, spin 1/2), 6.65 eV for Mg on N (−), 8.00 eV for N on Ga (−, spin 1/2), 8.05 eV for N on Ge (−) and 8.23 eV for N on Mg (−). Where a defect costs more at a greater charge, by these energies it never takes that charge with the Fermi level in the gap. Mg on Ga (−) has 4 N at 2.04 Å, where Ga had 4 N at 1.96 Å.", "HSE06 often falls short in a gap this wide. DD-RSH-CAM, a hybrid whose exact exchange follows the crystal's screening in r²SCAN, puts the band edges 3.9 eV apart, by our DFT code and without spin–orbit coupling. With its edges in place of HSE06's, the same defects would give a p-type limit of 2.15 eV and an n-type limit of 0.86 eV. In our tests on four oxides and nitrides, published n-type limits lay within about 0.2 eV of DD-RSH-CAM's, and three p-type ones between the two hybrids'.", "N on Ga (4+), N on Ga (3+), N on Ge (3+), N on Ge (2+), Ga on N (6+), Ga on N (5+), Ge on N (7+) and Ge on N (6+) are left out, since each doesn't hold that charge here, and takes electrons from the valence band or from distant atoms. N on Mg (5−), N on Mg (4−), N on Ga (6−), N on Ga (5−), N on Ge (5−), N on Ge (4−), Mg on N (3−), Mg on N (2−), Ga on N (4−), Ga on N (3−), Ga on Mg (−), Ga on Ge (3−), Ga on Ge (2−), Ge on N (3−), Ge on N (2−) and Ge on Ga (−) are left out, since each doesn't hold that charge here, and gives electrons to the conduction band or to distant atoms. Whether a defect holds a charge was tested only in PBEsol or r²SCAN, so a state that is left out might be held with the Fermi level between r²SCAN's band edge and HSE06's. A hole or an electron in a wide orbital that is made of a band's own states is taken to move with that band's edge from r²SCAN to HSE06. The formation energies above include that change, which is 0.49 eV for interstitial Ga (+) and 0.24 eV for interstitial Ga (2+, spin 1/2)."]}, "run_times": {"this_property": ["Our DFT code, r²SCAN single point (8 atoms, 5×5×5 k-mesh): 6 s on 4 vCPUs (AMD EPYC).", "Our DFT code, HSE06 single point with band energies (8 atoms, 5×5×5 k-mesh, bands at 1 k-point): 22 s on 16 vCPUs (AMD EPYC).", "Our DFT code, r²SCAN single point with band energies (8 atoms, 245 k-points, bands at 4 k-points): 7 s on 4 vCPUs (AMD EPYC).", "Our DFT code, r²SCAN DFPT Γ-point phonons, permittivity and Born charges with their ground state (8 atoms, 147 k-points, further k-points of its own for the field's response): 18 s on 16 vCPUs (AMD EPYC).", "pydefect, finite-size charge corrections, 220 runs: 2 to 3 s each on 4 vCPUs, summing to 9.3 min.", "Our DFT code, r²SCAN DFPT permittivity and Born charges with their ground state (8 atoms, 147 k-points, further k-points of its own for the field's response): 25 s on 4 vCPUs (AMD EPYC).", "Our DFT code, RPA@r²SCAN dielectric matrix at one q-point with its ground state (8 atoms, 9 k-points, 828 empty bands, 150 eV screening cutoff): 22 s on 4 vCPUs (AMD EPYC).", "Our DFT code, DD-RSH-CAM single point (8 atoms, 5×5×5 k-mesh): 19 s on 16 vCPUs (AMD EPYC).", "Our DFT code, DD-RSH-CAM's screened stand-in single point with band energies (8 atoms, 5×5×5 k-mesh, bands at 1 k-point): 36 s on 16 vCPUs (AMD EPYC).", "Its runs, timed or not, include those on the perfect crystal, and any on an element, but not those behind its hull of competing phases."]}}